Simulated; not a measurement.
{"formula": "NbWAl6", "space_group": "P4/mmm", "property": "relaxed structure and formation energy", "method": {"name": "r²SCAN", "program": "dft", "known_error": "On alloys and other crystals with few anions or none in our tests, it missed measured formation enthalpies by 0.05 eV per atom and volumes by 1.5% on average. Its competing phases and elements may have used any of our builds. Put on one zero, their energies agreed within 0.13 meV per atom in nine of ten, but about one magnetic run in fifty ended in another state."}, "notes": ["A learned potential took the relaxation's first steps, and DFT finished it. No distortion of lower symmetry was looked for, except any that an order of spins or orbitals brings, so the crystal may be unstable against one.", "The values with spin–orbit coupling rest on a further run, with no atom moved. All the others leave it out.", "The hull is built from a list of measured and predicted phases of these elements, in the same method. Most of those were relaxed by a learned potential and then loosely by DFT, which in a few left the potential's cell as it was.", "In our tests the cohesive energies of 22 transition metals missed by 0.4 eV per atom on average, and a compound carries its elements' errors in proportion.", "The states at the Fermi level are averaged over about 0.1 eV.", "A label such as Al1 counts that element's sites, in the structure's order.", "The formation energy is relative to bcc Nb, bcc W and fcc Al.", "Our list of phases has no other structure of this formula, so none was compared."], "values": {"formation_energy_eV_per_atom": -0.307, "energy_above_hull_meV_per_atom": 33, "cohesive_energy_eV_per_atom": 4.8, "band_gap_eV": 0.0, "states_at_fermi_level_per_eV_per_atom": 0.38, "unenhanced_sommerfeld_coefficient_mJ_per_K2_per_mol_of_atoms": 0.89, "density_g_per_cm3": 5.95, "volume_Å3_per_atom": 15.31, "magnetic_order": "none", "list_of_orders": [{"order": "spins opposed in all of the W–W pairs at 8.40 Å (0.2 μB on W)", "energy_meV_per_magnetic_atom": -3.4}, {"order": "no moments", "energy_meV_per_magnetic_atom": 0}], "formation_energy_with_spin_orbit_eV_per_atom": -0.297, "band_gap_with_spin_orbit_eV": 0.0, "states_at_fermi_level_with_spin_orbit_per_eV_per_atom": 0.38, "dimensions_of_bonding": 3, "is_polar": false, "nearest_neighbours_Å": {"Al–Al": 2.7, "Nb–Al": 2.7, "W–Al": 2.7}, "neighbours": {"Nb": "12 Al (4 at 2.70 and 8 at 2.86 Å) [cuboctahedron]", "W": "12 Al (4 at 2.70 and 8 at 2.81 Å) [cuboctahedron]", "Al1": "4 W at 2.70 Å and 8 Al at 2.81 Å [cuboctahedron]", "Al2": "4 Nb at 2.70 Å and 8 Al at 2.86 Å [cuboctahedron]", "Al3": "8 Al (4 at 2.70, 2 at 2.81 and 2 at 2.86 Å), 2 W at 2.81 Å and 2 Nb at 2.86 Å [cuboctahedron]"}, "shortest_distances_of_other_pairs_Å": {"Nb–Nb": 3.82, "W–W": 3.82}, "lowest_mixture_of_other_formulas": [{"formula": "NbAl3", "space_group": "I4/mmm", "share_of_atoms": 0.5, "formation_energy_eV_per_atom": -0.481, "structure_is_from": "the Materials Project"}, {"formula": "WAl3", "space_group": "C2/m", "share_of_atoms": 0.5, "formation_energy_eV_per_atom": -0.199, "structure_is_by_analogy": true}], "energy_above_that_mixture_meV_per_atom": 33}, "structure": {"cell": {"a": 3.819, "c": 8.397}, "sites": [["Nb", "1a", 0, 0, 0], ["W", "1d", 0.5, 0.5, 0.5], ["Al", "1b", 0, 0, 0.5], ["Al", "1c", 0.5, 0.5, 0], ["Al", "4i", 0, 0.5, 0.2543]], "relaxed_in": "r²SCAN", "before_relaxation": {"source": "a guess, made by putting other elements into another crystal's structure, and relaxing or resizing it with learned potentials", "space_group": "P4/mmm", "cell": {"a": 3.809, "c": 8.407}, "sites": [["Nb", "1a", 0, 0, 0], ["W", "1d", 0.5, 0.5, 0.5], ["Al", "1b", 0, 0, 0.5], ["Al", "1c", 0.5, 0.5, 0], ["Al", "4i", 0, 0.5, 0.2526]]}}, "notes_on_the_results": {"notes": ["The relaxed crystal is itself among the listed phases, one built by analogy with a form of NbMoAl₆.", "No state is clearly lower than this one, of those found from seven collinear starts. The list's distances and energies, per W, are from rougher runs with fewer k-points, on the structure relaxed from parallel spins. With the two compared states relaxed and with the full k-points, the lowest of them lies 0.2 meV per W below this state, which is too little to count."]}, "run_times": {"relaxation_and_ground_state": ["The learned potential PET-MAD, first guess at the structure, which DFT may not use (8 atoms): 9 s on 4 vCPUs (Intel Xeon).", "r²SCAN single point, 11 runs: from 5 s (8 atoms, 294 k-points, light settings) to 22 s (16 atoms, 147 k-points, spin-polarised, light settings) on 4 vCPUs (AMD EPYC), summing to 1.8 min.", "r²SCAN single point, 4 runs (16 atoms, spin-polarised): from 9 s (150 k-points, light settings) to 14 s (324 k-points) on 16 vCPUs (AMD EPYC), summing to 48 s.", "r²SCAN relaxation (8 atoms, 294 k-points, 5 steps): 11 s on 4 vCPUs (AMD EPYC).", "r²SCAN single point with band energies (8 atoms, 384 k-points, bands at 178 k-points): 13 s on 4 vCPUs (AMD EPYC).", "r²SCAN single point with density of states (8 atoms, 144 k-points, 1,152-point k-mesh for the density of states): 11 s on 4 vCPUs (AMD EPYC).", "r²SCAN+SOC single point with density of states (8 atoms, 144 k-points, 1,152-point k-mesh for the density of states): 9 s on 16 vCPUs (AMD EPYC).", "Together these used 25 vCPU-minutes."]}}